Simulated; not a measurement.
{"formula": "PrNiP", "space_group": "P6_3/mmc", "property": "band gap", "method": {"name": "HSE06, without phonons or spin–orbit coupling", "program": "our DFT code", "known_error": "In our tests HSE06 closed several narrow gaps, of up to 0.3 eV, and an optical one of 0.75 eV. A zero can also be false where the real crystal has a lower symmetry."}, "notes": ["The remaining notes are on the crystal's structure and ground state.", "Pr is calculated as trivalent, with its 4f electrons held in the core, so their moment and levels are left out. Its PAW file is pslibrary's, regenerated with an added f projector that was set by agreement with VASP."], "values": {"band_gap_eV": 0.0}, "structure": {"cell": {"a": 3.963, "c": 16.455}, "sites": [["Pr", "2a", 0, 0, 0], ["Pr", "2b", 0, 0, 0.25], ["Ni", "4f", "1/3", "2/3", 0.124], ["P", "4f", "1/3", "2/3", 0.6254]], "relaxed_in": "r²SCAN", "starting_structure": "a calculated one from the Materials Project"}, "ground_state": {"method": "r²SCAN", "program": "our DFT code", "energy_above_hull_meV_per_atom": 11, "band_gap_eV": 0.0, "magnetic_order_without_4f_moments": "none"}, "notes_on_the_results": {"notes": ["The remaining notes are on the crystal's structure and ground state.", "The crystal lies 11 meV per atom above another structure of this formula, in space group P6_3/mmc too but with its atoms arranged differently."]}, "run_times": {"this_property": ["Our DFT code, HSE06 single point with band energies (12 atoms, 98 k-points, bands at 2 k-points): 2.1 min on 16 vCPUs (AMD EPYC)."]}}